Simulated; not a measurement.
{"formula": "La2ZnTiO6", "space_group": "P2_1/c", "property": "point defect", "of": {"defect": "Al on Ti's site"}, "method": {"name": "HSE06 supercell at one k-point, with the atoms held where r²SCAN left them after a search in PBEsol, and corrected for its size", "program": "VASP 6.6.1, with our DFT code for the band gap and the permittivities, and pydefect 0.10.1 for the correction", "known_error": "Only two deep acceptors' levels were checked, which were 0.06 and 0.13 eV deeper than measured; it binds localised holes less deeply than our study in r²SCAN, by up to 2 eV in the widest gaps."}, "notes": ["Charges from +1 to −1 were calculated, in a supercell of 80 atoms whose images lie 11.1 Å apart. There, at one mean-value k-point, away from Γ, VASP relaxed eight defect structures with PBEsol, and then, with r²SCAN, the best at each charge that the defect held. A relaxation stops, often at its first step in the second functional, once it is predicted to gain under 4 meV more in the first or 8 meV in the second, and that gain is counted. One that runs out of steps may have up to 50 meV left. The size correction (after Kumagai and Oba) uses a static permittivity of 37 to 40 by axis.", "This Al has no valence electron left to give once the defect's charge is −1, so at +1 the further holes are on the host's atoms. Only the nearest neighbours are listed, so longer bonds may be left out.", "In such a compound of Ti, HSE06's gap may be too wide as well as too narrow, and the levels' depths err with it.", "The remaining notes are on the crystal's structure and ground state.", "In a wide-gap oxide of Ti, V, Nb, Ta, Mo or W, the gap in r²SCAN is typically 0 to 15% below the measured edge of absorption, by our tests."], "caution": "Some of these results are doubtful; see the notes after them.", "structure": {"cell": {"a": 5.568, "b": 5.629, "c": 9.651, "beta": 125.17}, "sites": [["La", "4e", 0.2572, 0.0387, 0.7492], ["Zn", "2a", 0, 0, 0], ["Ti", "2d", 0.5, 0, 0.5], ["O", "4e", 0.1773, 0.0205, 0.2588], ["O", "4e", 0.2628, 0.7023, 0.0421], ["O", "4e", 0.3433, 0.2192, 0.0446]], "relaxed_in": "r²SCAN", "starting_structure": "a measured one from the Crystallography Open Database"}, "values": {"host_band_gap_eV": 4.69, "stable_charges": null, "transition_levels": [{"charges": "+1/-1", "above_valence_band_eV": null, "below_conduction_band_eV": null}]}, "ground_state": {"method": "r²SCAN", "program": "our DFT code", "energy_above_hull_meV_per_atom": 0, "magnetic_order": "none"}, "notes_on_the_results": {"notes": ["VASP then ran HSE06 on three of the defect's structures and on the perfect cell, with the atoms held. Those are the states that were stable in r²SCAN or might become so, and the hybrid hasn't tested any other charge. The valence-band top is the perfect cell's highest level, moved by r²SCAN's step from its k-point to the true top, and the gap of 4.7 eV is HSE06's by our DFT code.", "The study in r²SCAN has these doubts. A hole traps itself beside it by 0.44 eV, and in the perfect crystal by 0.32 eV, so the defect hardly binds it, and the energy and levels at a charge of 0 aren't counted. The hybrid ran only on its structures, so a level beside a charge of 0 isn't settled here either.", "As the Fermi level rises through the gap, the defect's charge seems to go from +1 to −1. (+1/−1) isn't settled, and came out 0.45 eV above the valence-band top and 4.24 eV below the conduction-band bottom. It takes more than one electron at once (negative U), and there the charge 0 lies 0.21 eV higher.", "Counting from the valence-band top, the study from r²SCAN's energies, in the same gap, has (+1/0) at 0.36 eV; (0/−1) at 0.44 eV. That study's energy at a charge of 0 isn't plain r²SCAN's, whose self-interaction tends to spread a carrier. The trapped hole's energy is taken from its orbital, as calculated in the same structure without that carrier. Not all of that study's levels are settled.", "At a charge of −1, it has 6 O at 1.93 Å, where Ti had 6 O at 1.96 Å. At a charge of +1, it has 6 O at 1.80 to 1.97 Å, where Ti had 6 O at 1.96 Å, and one O atom has moved 0.8 Å off its site, and two O have formed a bond of 1.54 Å.", "At a charge of +1, HSE06 leaves a force of 0.7 eV/Å, net of any in the perfect cell, on an atom, so that state might gain up to some tenths of an eV by relaxing. With self-interaction taken out, the study in r²SCAN traps a hole 0.44 eV from the valence-band top, at a charge of 0. Methods can differ by half an eV or more on such a carrier, even on one structure."]}, "run_times": {"this_property": ["Our DFT code, r²SCAN single point (20 atoms, 36 k-points): 17 s on 4 vCPUs (AMD EPYC).", "Our DFT code, HSE06 single point with band energies (20 atoms, 24 k-points, bands at 5 k-points): 2.1 min on 16 vCPUs (AMD EPYC).", "Our DFT code, r²SCAN single point with band energies (20 atoms, 72 k-points, bands at 4 k-points): 25 s on 4 vCPUs (AMD EPYC).", "Our DFT code, r²SCAN DFPT Γ-point phonons, permittivity and Born charges with their ground state (20 atoms, 36 k-points, further k-points of its own for the field's response): 48 s on 16 vCPUs (AMD EPYC).", "pydefect, finite-size charge corrections, 15 runs: 2 to 3 s each on 4 vCPUs, summing to 35 s.", "Its runs, timed or not, include those on the perfect crystal, and the semilocal search for the defect's structures."]}}